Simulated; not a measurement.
{"formula": "C10H4Fe2O7S", "space_group": "P-1", "property": "Mössbauer parameters", "of": {"nucleus": "57Fe"}, "method": {"name": "r²SCAN+rVV10", "program": "dft", "known_error": "In our tests its isomer shifts missed 37 measured ones by 0.07 mm/s on average, and its splittings were typically a quarter off, but far more in FeSi, FeP and FeSe and where d orbitals are nearly degenerate."}, "notes": ["The parameters are for atoms at rest. Velocities are for the γ ray of 14.41 keV. The splitting has the sign of eQVzz, for the excited level's tabulated quadrupole moment Q of +160 mb (Stone, IAEA, INDC(NDS)-0833, 2021). A site's number counts its element's sites in the structure's order.", "The isomer shift is against α-iron, at room temperature, from the density at the nucleus by a straight line that is fitted to the measured shifts of 37 sites.", "Where the asymmetry is near 1, the signs and Vzz's axis say little.", "The remaining notes are on the crystal's structure and ground state.", "In a crystal of molecules, the gap in r²SCAN+rVV10 was typically 35 to 45% narrower than by G₀W₀ in our tests."], "structure": {"cell": {"a": 6.545, "b": 6.696, "c": 15.482, "alpha": 86.47, "beta": 87.25, "gamma": 64.09}, "sites": [["Fe", "2i", 0.0963, 0.2882, 0.2927], ["Fe", "2i", 0.2256, 0.0594, 0.1589], ["H", "2i", 0.2406, -0.0213, 0.4842], ["H", "2i", 0.4006, 0.7083, 0.4489], ["H", "2i", 0.5141, -0.0955, 0.4344], ["H", "2i", 0.5412, -0.047, 0.2791], ["C", "2i", 0.0381, 0.9393, 0.3352], ["C", "2i", 0.032, 0.4875, 0.7831], ["C", "2i", 0.0532, 0.1978, 0.067], ["C", "2i", 0.0742, 0.6054, 0.613], ["C", "2i", 0.254, 0.9499, 0.3465], ["C", "2i", 0.3044, 0.3699, 0.3211], ["C", "2i", 0.3329, 0.7792, 0.1357], ["C", "2i", 0.3586, 0.8829, 0.4337], ["C", "2i", 0.3655, -0.0164, 0.2709], ["C", "2i", 0.4549, 0.0977, 0.1087], ["O", "2i", 0.0542, 0.7126, 0.9917], ["O", "2i", 0.0619, 0.1355, 0.6152], ["O", "2i", 0.1252, 0.3362, 0.829], ["O", "2i", 0.1742, 0.5414, 0.5502], ["O", "2i", 0.413, 0.5915, 0.1265], ["O", "2i", 0.3995, 0.8825, 0.9287], ["O", "2i", 0.4404, 0.4217, 0.3405], ["S", "2i", 0.0869, 0.8971, 0.7638]], "relaxed_in": "r²SCAN+rVV10", "starting_structure": "a measured one from the Crystallography Open Database"}, "values": {"sites": {"Fe1": {"isomer_shift_mm_per_s": -0.18, "quadrupole_splitting_mm_per_s": 1.14, "Vzz_1e21_V_per_m2": 5.93, "asymmetry": 0.99}, "Fe2": {"isomer_shift_mm_per_s": -0.26, "quadrupole_splitting_mm_per_s": -1.23, "Vzz_1e21_V_per_m2": -7.18, "asymmetry": 0.43, "Vzz_axis": "towards a neighbouring C"}}, "mean_isomer_shift_mm_per_s": -0.22}, "ground_state": {"method": "r²SCAN+rVV10", "program": "dft", "energy_above_hull_meV_per_atom": 321, "magnetic_order": "none"}, "notes_on_the_results": {"notes": ["At Fe1 the asymmetry is so near 1 that the quadrupole splitting and Vzz have no sign.", "By Löwdin's projections, Fe1's d orbitals hold 6.87 electrons, and dxy + dx²−y² − (dxz + dyz)/2 − dz² is +0.14, with z along the axis of Vzz; Fe2's d orbitals hold 6.87 electrons, and dxy + dx²−y² − (dxz + dyz)/2 − dz² is −0.03, with z along the axis of Vzz. These counts move charge from anions to cations, so they compare only between sites with like neighbours, and to about 0.03 electron. A positive imbalance makes Vzz more positive, but uneven p orbitals, which aren't counted, often outweigh it.", "The remaining notes are on the crystal's structure and ground state.", "Its volume ends 10% smaller than in the measured structure from which it began. The calculation leaves out thermal and zero-point expansion."]}, "run_times": {"this_property": ["r²SCAN+rVV10 single point with electric field gradients (48 atoms, 72 k-points): 46 s on 16 vCPUs (Intel Xeon).", "r²SCAN+rVV10 single point (48 atoms, 72 k-points): 66 s on 16 vCPUs (AMD EPYC).", "Together these used 30 vCPU-minutes."]}}